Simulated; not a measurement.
{"formula": "NaAlSeS", "space_group": "Cc", "property": "Bader charges", "method": {"name": "r²SCAN, with Bader's analysis of the density", "program": "our DFT code", "known_error": "In our tests on over 100 crystals, our DFT code's and VASP's mean charges of an element differed by 0.01 e in the median, and by about 0.3 e at most, in perchlorates, where our DFT code's match a calculation with all the electrons."}, "notes": ["A Bader charge is not an oxidation state: in a salt it's usually smaller, and in an alloy it also counts how the atoms share the space.", "Our own script averages the atoms' charges, and gives any maximum of the density on a bond between two like atoms of a non-metal or metalloid to those atoms.", "The remaining notes are on the crystal's structure and ground state.", "The gap in r²SCAN is typically 20 to 30% too narrow, by our tests."], "structure": {"cell": {"a": 9.081, "b": 9.151, "c": 6.397, "beta": 133.08}, "sites": [["Na", "4a", 0, 0.1329, 0], ["Al", "4a", 0.014, 0.3807, 0.4935], ["Se", "4a", 0.1664, 0.1546, 0.7417], ["S", "4a", 0.103, 0.4103, 0.2421]], "relaxed_in": "r²SCAN", "starting_structure": "a calculated one from the Open Quantum Materials Database"}, "values": {"mean_charges_e": {"Na": 0.86, "Al": 2.3, "Se": -1.55, "S": -1.61}, "mean_basin_volumes_Å3": {"Na": 10.5, "Al": 5.7, "Se": 42.9, "S": 38.0}}, "ground_state": {"method": "r²SCAN", "program": "our DFT code", "energy_above_hull_meV_per_atom": 1, "magnetic_order": "none"}, "run_times": {"this_property": ["Our DFT code, r²SCAN single point with Bader charges (8 atoms, 192 k-points): 48 s on 4 vCPUs (Intel Xeon)."]}}